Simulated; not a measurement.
{"formula": "La", "space_group": "P6_3/mmc", "property": "relaxed structure and ground state", "method": {"name": "r²SCAN", "program": "VASP 6.6.1", "in_general": "The crystal is relaxed with density functional theory in VASP, a plane-wave PAW code, using r²SCAN, a meta-GGA functional, with spin. DFT starts from a learned potential's guess (PET-MAD or PET-OMat) where that lies near the starting structure, and from the starting structure too where the guess goes far. A few collinear magnetic orders are tried wherever a moment survives, and the relaxation keeps the starting symmetry unless such an order lowers it. All this is at 0 K, for perfectly ordered crystals, without zero-point energy, spin–orbit coupling, a Hubbard U or long-range dispersion forces. VASP gives the energies, forces and stresses, and our own optimiser moves the atoms and the cell, with the stress corrected for the finite cutoff."}, "notes": ["Formation energy: 0.000 eV per atom, from double hcp La (space group P6_3/mmc)."], "structure": {"cell": {"a": 3.787, "c": 12.035}, "sites": [["La", "2a", 0, 0, 0], ["La", "2c", "1/3", "2/3", 0.25]], "relaxed_in": "r²SCAN", "starting_structure": "a measured one from the Crystallography Open Database", "before_relaxation": {"space_group": "P6_3/mmc", "cell": {"a": 3.77, "c": 12.159}, "sites": [["La", "2a", 0, 0, 0], ["La", "2c", "1/3", "2/3", 0.25]]}}, "values": {"volume_Å3_per_atom": 37.36, "density_g_per_cm3": 6.17, "formation_energy_eV_per_atom": 0.0, "cohesive_energy_eV_per_atom": 3.93, "band_gap_eV": 0.0, "magnetic_order": "none"}, "measured": ["Measured at an unlisted temperature: a = 3.770 Å and c = 12.159 Å (Wyckoff, Crystal Structures, volume 1, 1963; COD 9008525). The relaxed volume is 0.1% smaller."], "notes_on_the_results": {"notes": ["Relaxed La: space group P6_3/mmc, 4 atoms in the primitive cell, 37.36 Å³ per atom, 6.17 g/cm³", "Neighbours: La1 has 12 La (6 at 3.72 and 6 at 3.79 Å) [cuboctahedron]. La2 has 12 La (6 at 3.72 and 6 at 3.79 Å) [anticuboctahedron].", "Magnetism: no moments. No lower state came from starting with parallel spins. The first, coarse run had moments, which died in the relaxation.", "Band gap (r²SCAN): none, so it is a metal. The density of states at the Fermi level, averaged over about 0.1 eV, is 1.53 per eV per atom."]}, "run_times": {"this_calculation": ["VASP, r²SCAN single point, 3 runs (4 atoms, light settings): from 41 s (243 k-points) to 2.5 min (243 k-points, spin-polarised) on 4 vCPUs (Intel Xeon), summing to 4.0 min.", "The learned potential PET-OMat, finite-difference Hessian to precondition DFT's relaxation, 2 runs (4 atoms): 6 to 13 s each on 4 vCPUs (AMD EPYC).", "VASP, r²SCAN relaxation, 2 runs (4 atoms): 4.8 min (980 k-points, 4 steps) and 5.4 min (192 k-points, spin-polarised, 5 steps) on 16 vCPUs.", "VASP, r²SCAN single point with band energies (4 atoms, 484 k-points, bands at 90 k-points): 4.4 min on 4 vCPUs (Intel Xeon).", "Together these used 3.3 vCPU-hours."]}}